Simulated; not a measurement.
{"formula": "Sr4AsS2Cl", "space_group": "I4/mmm", "property": "electric field gradients and quadrupole couplings", "method": {"name": "r²SCAN+rVV10", "program": "dft", "known_error": "In our tests on 74 crystals, 83 quadrupole couplings of various elements lay typically 10% from the measured ones, and within 25% four times in five, though small ones can be far off."}, "notes": ["The gradients are for atoms at rest. Vzz is the tensor's principal value of largest size. A coupling is the size of eQVzz/h, for the isotope's tabulated quadrupole moment Q (Stone, IAEA, INDC(NDS)-0833, 2021). A site's number counts its element's sites in the structure's order.", "The remaining notes are on the crystal's structure and ground state.", "The gap in r²SCAN+rVV10 is typically 20 to 30% too narrow, by our tests."], "caution": "Some of these results are doubtful; see the notes after them.", "values": {"sites": {"Sr1": {"Vzz_1e21_V_per_m2": 9.83, "asymmetry": 0.98, "isotope": "87Sr", "quadrupole_coupling_size_MHz": 72.5, "highest_NQR_line_MHz": 11.1}, "Sr2": {"Vzz_1e21_V_per_m2": 1.82, "asymmetry": 0.0, "isotope": "87Sr", "quadrupole_coupling_size_MHz": 13.4, "highest_NQR_line_MHz": 2.24}, "As": {"Vzz_1e21_V_per_m2": -3.29, "asymmetry": 0.0, "isotope": "75As", "quadrupole_coupling_size_MHz": 24.7, "highest_NQR_line_MHz": 12.4}, "S": {"Vzz_1e21_V_per_m2": 0.38, "asymmetry": 0.0, "isotope": "33S", "quadrupole_coupling_size_MHz": 0.645, "highest_NQR_line_MHz": 0.322}, "Cl": {"Vzz_1e21_V_per_m2": 0.46, "asymmetry": 0.0, "Vzz_axis": "along c (towards a neighbouring Sr)", "isotope": "35Cl", "quadrupole_coupling_size_MHz": 0.91, "highest_NQR_line_MHz": 0.455}}}, "structure": {"cell": {"a": 6.095, "c": 12.298}, "sites": [["Sr", "4c", 0, 0.5, 0], ["Sr", "4e", 0, 0, 0.2421], ["As", "2a", 0, 0, 0], ["S", "4d", 0, 0.5, 0.25], ["Cl", "2b", 0, 0, 0.5]], "relaxed_in": "r²SCAN+rVV10", "starting_structure": "a calculated one from the Alexandria database"}, "ground_state": {"method": "r²SCAN+rVV10", "program": "dft", "energy_above_hull_meV_per_atom": 16, "magnetic_order": "none"}, "notes_on_the_results": {"notes": ["By Löwdin's projections, Cl's p orbital along the axis of Vzz holds 1.81 electrons, and the two across it 1.81 each on average. These counts move charge from anions to cations, so they compare only between sites with like neighbours, and to about 0.03 electron. In our tests an imbalance of under 0.2 electron followed the gradient poorly.", "Where the asymmetry is near 1, Vzz's sign and axis say little."]}, "run_times": {"this_property": ["r²SCAN+rVV10 single point with electric field gradients (8 atoms, 200 k-points): 12 s on 4 vCPUs (Intel Xeon).", "r²SCAN+rVV10 single point (8 atoms, 200 k-points): 16 s on 4 vCPUs (Intel Xeon).", "Together these used 1.9 vCPU-minutes."]}}